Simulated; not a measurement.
{"series": "A vacancy on O's site in Al2O3, at each charge, as a scatterer of heat", "what_changes": "the charge", "about": "These values are gathered from the members' own records, and the series may have further members that aren't given here. A pair of members is compared in the methods that have both. The methods disagree on it if two put it in opposite orders, each by more than any stated margin, and it's otherwise too close to tell if one is within that margin. Signs are counted likewise. A percentage is null where the mean size is within the margin. Agreement between methods doesn't show that they're right.", "quantities": [{"quantity": "the thermal resistivity that 1e20 defects per cm³ add at 300 K, in m K/kW", "methods_and_checks": ["Each value is from VASP's force constants in that method, our T-matrix for one defect, and phono3py's Boltzmann equation, with our own sum over the three lowest branches. HSE06 and PBEsol take part of their force constants from r²SCAN, so the three aren't independent. Scattering by free carriers is left out, and for dopants that give them the measured added resistivity is typically four times r²SCAN's. For other impurities r²SCAN's is typically off by a factor of 1.6, either way. Both missed our pass mark of 1.5. Defects nearly always lower the conductivity, so the tally of signs says little here."], "members": [{"member": "a charge of +2", "r²SCAN": 5.29, "HSE06": 5.4, "PBEsol": 5.81}, {"member": "a charge of 0", "r²SCAN": 2.96, "HSE06": 3.0, "PBEsol": 3.16}], "agreement": {"all methods": {"on_each_member's_sign": {"agree": 2, "disagree": 0}, "on_each_pair's_order": {"agree": 1, "disagree": 0}}, "HSE06 against r²SCAN": {"on_each_member's_sign": {"agree": 2, "disagree": 0}, "on_each_pair's_order": {"agree": 1, "disagree": 0}, "mean_difference": 0.075, "mean_absolute_difference_as_percent_of_the_mean_size": 1.8, "mean_absolute_difference_in_changes_between_members_as_percent_of_their_mean_size": 3.0}, "PBEsol against r²SCAN": {"on_each_member's_sign": {"agree": 2, "disagree": 0}, "on_each_pair's_order": {"agree": 1, "disagree": 0}, "mean_difference": 0.36, "mean_absolute_difference_as_percent_of_the_mean_size": 8.7, "mean_absolute_difference_in_changes_between_members_as_percent_of_their_mean_size": 13.7}}}, {"quantity": "the fall in the conductivity, as a mean over directions, at 300 K with 1e20 defects per cm³, in per cent", "methods_and_checks": ["Each value is from VASP's force constants in that method, our T-matrix for one defect, and phono3py's Boltzmann equation, with our own sum over the three lowest branches. HSE06 and PBEsol take part of their force constants from r²SCAN, so the three aren't independent. Scattering by free carriers is left out, and for dopants that give them the measured added resistivity is typically four times r²SCAN's. For other impurities r²SCAN's is typically off by a factor of 1.6, either way. Both missed our pass mark of 1.5. Defects nearly always lower the conductivity, so the tally of signs says little here."], "members": [{"member": "a charge of +2", "r²SCAN": 17.0, "HSE06": 16.5, "PBEsol": 17.2}, {"member": "a charge of 0", "r²SCAN": 10.3, "HSE06": 9.9, "PBEsol": 10.2}], "agreement": {"margin": 1.0, "all methods": {"on_each_member's_sign": {"agree": 2, "disagree": 0}, "on_each_pair's_order": {"agree": 1, "disagree": 0}}, "HSE06 against r²SCAN": {"on_each_member's_sign": {"agree": 2, "disagree": 0}, "on_each_pair's_order": {"agree": 1, "disagree": 0}, "mean_difference": -0.45, "mean_absolute_difference_as_percent_of_the_mean_size": 3.3, "mean_absolute_difference_in_changes_between_members_as_percent_of_their_mean_size": 1.5}, "PBEsol against r²SCAN": {"on_each_member's_sign": {"agree": 2, "disagree": 0}, "on_each_pair's_order": {"agree": 1, "disagree": 0}, "mean_difference": 0.05, "mean_absolute_difference_as_percent_of_the_mean_size": 1.1, "mean_absolute_difference_in_changes_between_members_as_percent_of_their_mean_size": 4.5}}}]}